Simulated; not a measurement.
{"formula": "CrPTe", "space_group": "P2_13", "property": "relaxed structure and formation energy", "method": {"name": "r²SCAN", "program": "dft", "known_error": "On compounds other than oxides and halides in our tests, it missed measured formation enthalpies by 0.06 eV per atom and volumes by 1.6% on average. Its competing phases and elements may have used one too. Put on one zero, their energies agreed within 0.13 meV per atom in nine of ten, but about one magnetic run in fifty ended in another state."}, "notes": ["The values with spin–orbit coupling rest on a further run, with no atom moved and the spins started along c. All the others leave it out.", "The hull is built from a list of measured and predicted phases of these elements, in the same method. Most of those were relaxed by a learned potential and then loosely by DFT, which in a few left the potential's cell as it was.", "In our tests the cohesive energies of 22 transition metals missed by 0.4 eV per atom on average, and a compound carries its elements' errors in proportion.", "Our list of phases has no other structure of this formula, so none was compared.", "r²SCAN can choose the wrong magnetic order, or give one to a crystal that really has none."], "caution": "Some of these results are doubtful; see the notes after them.", "values": {"formation_energy_eV_per_atom": -0.353, "energy_above_hull_meV_per_atom": 61, "cohesive_energy_eV_per_atom": 3.4, "band_gap_eV": 0.96, "gap_is_direct": false, "least_direct_gap_eV": 1.29, "density_g_per_cm3": 5.74, "volume_Å3_per_atom": 20.31, "magnetic_order": "ferromagnetic", "kind_of_order_is_decided_in_this_method": true, "net_moment_μB_per_formula_unit": 3.0, "formation_energy_with_spin_orbit_eV_per_atom": -0.348, "band_gap_with_spin_orbit_eV": 0.91, "dimensions_of_bonding": 3, "is_polar": false, "nearest_neighbours_Å": {"Cr–P": 2.48, "P–Te": 2.5}, "neighbours": {"Cr": "3 P at 2.48 Å and 3 Te at 2.75 Å [CrP₃Te₃ octahedron, angles 85 to 101°]", "P": "3 Cr at 2.48 Å and 1 Te at 2.50 Å", "Te": "1 P at 2.50 Å and 3 Cr at 2.75 Å"}, "lowest_mixture_of_other_formulas": [{"formula": "Cr2Te3", "space_group": "P-31c", "share_of_atoms": 0.556, "formation_energy_eV_per_atom": -0.459, "structure_is_from": "the Materials Project"}, {"formula": "CrP4", "space_group": "Cc", "share_of_atoms": 0.37, "formation_energy_eV_per_atom": -0.318, "structure_is_by_analogy": true}, {"formula": "CrP", "space_group": "Pnma", "share_of_atoms": 0.074, "formation_energy_eV_per_atom": -0.571, "structure_is_from": "the Materials Project"}], "energy_above_that_mixture_meV_per_atom": 61}, "structure": {"cell": {"a": 6.247}, "sites": [["Cr", "4a", 0.024, 0.024, 0.024], ["P", "4a", 0.6148, 0.6148, 0.6148], ["Te", "4a", 0.3833, 0.3833, 0.3833]], "relaxed_in": "r²SCAN", "before_relaxation": {"source": "a guess, made by putting other elements into a known structure and scaling its cell", "space_group": "P2_13", "cell": {"a": 6.212}, "sites": [["Cr", "4a", 0, 0, 0], ["P", "4a", 0.6118, 0.6118, 0.6118], ["Te", "4a", 0.3882, 0.3882, 0.3882]]}}, "notes_on_the_results": {"notes": ["DFT reaches this structure both by itself and after a learned potential has taken the relaxation's first steps. No distortion of lower symmetry was looked for, except any that an order of spins or orbitals brings, so the crystal may be unstable against one.", "Through its 3 P, Cr shares corners with 6 Cr (Cr–P–Cr 116°). That count leaves out Te.", "The formation energy is relative to antiferromagnetic bcc Cr, black P (measured enthalpies usually start from red P or else from white P, which lies higher) and trigonal Te.", "The band gap is indirect, from a point near k = (0.36, 0, 0.35) to a point near k = (0.06, 0, 0). Both edges of the gap belong to the majority spin. The least direct gap within one spin lies at a point near k = (0.36, 0.03, 0.31). Here k is in the reciprocal axes of the conventional cell.", "Without a U, the gap in r²SCAN of a compound with moments on an open d shell can be several times too narrow."]}, "run_times": {"relaxation_and_ground_state": ["The learned potential PET-OMat, first guess at the structure, which DFT may not use (12 atoms): 11 s on 4 vCPUs (Intel Xeon).", "r²SCAN single point, 9 runs: from 7 s (12 atoms, 54 k-points, light settings) to 36 s (12 atoms, 256 k-points, spin-polarised) on 4 vCPUs (AMD EPYC), summing to 2.9 min.", "r²SCAN single point, 7 runs (spin-polarised): from 14 s (24 atoms, 32 k-points, light settings) to 29 s (24 atoms, 72 k-points) on 16 vCPUs (AMD EPYC), summing to 2.0 min.", "r²SCAN relaxation, 2 runs (12 atoms, spin-polarised, 5 steps): 21 s (32 k-points) and 28 s (54 k-points) on 4 vCPUs (AMD EPYC).", "r²SCAN relaxation, 3 runs (spin-polarised): from 9 s (12 atoms, 5×5×5 k-mesh, 2 steps) to 21 s (24 atoms, 18 k-points, 5 steps) on 16 vCPUs (AMD EPYC), summing to 48 s.", "r²SCAN single point with band energies, 4 runs (12 atoms, 250 k-points, spin-polarised): from 13 s (bands at 15 k-points) to 19 s (bands at 38 k-points) on 16 vCPUs (AMD EPYC), summing to 61 s.", "r²SCAN single point with band energies (12 atoms, 54 k-points, bands at 18 k-points, spin-polarised): 27 s on 4 vCPUs (AMD EPYC).", "r²SCAN+SOC single point with band energies (12 atoms, 54 k-points, bands at 18 k-points): 78 s on 16 vCPUs (AMD EPYC).", "Together these used 99 vCPU-minutes."]}}